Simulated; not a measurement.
{"formula": "Ti3NbZn4", "space_group": "Pmmm", "property": "Bader charges", "method": {"name": "r²SCAN, with Bader's analysis of the density", "program": "our DFT code", "known_error": "In our tests on over 100 crystals, our DFT code's and VASP's mean charges of an element differed by 0.01 e in the median, and by about 0.3 e at most, in perchlorates, where our DFT code's match a calculation with all the electrons."}, "notes": ["Sites are numbered by element in the order of the structure's list, and are given only where an element's atoms differ by 0.05 e or more.", "A Bader charge is not an oxidation state: in a salt it's usually smaller, and in an alloy it also counts how the atoms share the space.", "Our own script averages the atoms' charges, and gives any maximum of the density on a bond between two like atoms of a non-metal or metalloid to those atoms.", "Electrons between the atoms, as in an electride, count as an atom's unless the density has a maximum there."], "caution": "The crystal's structure or ground state is in some doubt; see the notes after the results.", "values": {"mean_charges_e": {"Ti": 1.09, "Nb": 0.54, "Zn": -0.95}, "charges_of_unlike_sites_e": {"Zn1": -1.02, "Zn2": -0.86, "Zn3": -0.97}, "mean_basin_volumes_Å3": {"Ti": 12.0, "Nb": 17.0, "Zn": 17.6}}, "structure": {"cell": {"a": 2.998, "b": 4.54, "c": 9.066}, "sites": [["Ti", "1a", 0, 0, 0], ["Ti", "2r", 0, 0.5, 0.252], ["Nb", "1c", 0, 0, 0.5], ["Zn", "1f", 0.5, 0.5, 0], ["Zn", "1h", 0.5, 0.5, 0.5], ["Zn", "2s", 0.5, 0, 0.2436]], "relaxed_in": "r²SCAN", "starting_structure": "a calculated one from the Alexandria database"}, "ground_state": {"method": "r²SCAN", "program": "our DFT code", "energy_above_hull_meV_per_atom": 82, "magnetic_order": "antiferromagnetic"}, "notes_on_the_results": {"notes": ["The remaining notes are on the crystal's structure and ground state.", "Started from a learned potential's guess instead, DFT relaxes the crystal into another form, with space group Pmmm and 15.43 Å³ per atom, which is 64 meV per atom lower, and which the energy above the hull doesn't count.", "DFT often gives a metal weak moments that the real one lacks, so this one's may not be real."]}, "run_times": {"this_property": ["Our DFT code, r²SCAN single point with Bader charges (16 atoms, 352 k-points, spin-polarised): 25 s on 16 vCPUs (AMD EPYC)."]}}